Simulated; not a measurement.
{"formula": "Ti4Nb3", "space_group": "P2_1/m", "property": "magnetic ground state among collinear orders", "method": {"name": "r²SCAN", "program": "dft", "known_error": "On metals with no moment on V to Ni or in an f shell in our tests, it told rightly whether a magnet has a net moment or is an antiferromagnet in 4 of 7, gave moments to 7 of 18 that have no magnetic order, and made weak magnets' moments several times too large. Its competing phases and elements may have used any of our builds. Put on one zero, their energies agreed within 0.13 meV per atom in nine of ten, but about one magnetic run in fifty ended in another state."}, "notes": ["The moments are spins alone, and a site's is that within a sphere whose radius is about 0.4 of its atom's shortest bond.", "A label such as Ti1 counts that element's sites, in the structure's order.", "r²SCAN can give a metal moments that are too large, or that the real one lacks, and can choose the wrong order."], "caution": "Some of these results are doubtful; see the notes after them.", "structure": {"cell": {"a": 7.349, "b": 4.477, "c": 8.149, "beta": 112.81}, "sites": [["Ti", "2e", 0.0835, 0.25, 0.1059], ["Ti", "2e", 0.2203, 0.25, 0.8196], ["Ti", "2e", 0.654, 0.25, 0.9584], ["Ti", "2e", 0.9386, 0.25, 0.3885], ["Nb", "2e", 0.3572, 0.25, 0.5381], ["Nb", "2e", 0.5067, 0.25, 0.254], ["Nb", "2e", 0.7946, 0.25, 0.6729]], "relaxed_in": "r²SCAN", "starting_structure": "a calculated one from the Open Quantum Materials Database"}, "values": {"magnetic_order": "antiferromagnetic", "kind_of_order_is_decided_in_this_method": false, "net_moment_μB_per_formula_unit": 0.0, "site_moments_μB": {"Ti1": [0.61, -0.61], "Ti2": [0.84, -0.84], "Ti3": [0.63, -0.63], "Ti4": [0.43, -0.43], "Nb1": [0.09, -0.09], "Nb2": [0.08, -0.08], "Nb3": [0.13, -0.13]}, "list_of_orders": [{"order": "spins opposed in none of the Ti4–Ti4 pairs at 2.79 Å, none of the Ti2–Ti3 pairs at 2.79 Å, all of the Nb3–Ti1 pairs at 2.80 Å, all of the Nb2–Ti3 pairs at 2.81 Å, all of the Ti2–Ti4 pairs at 2.81 Å, all of the Ti1–Ti2 pairs at 2.87 Å and none of the Ti1–Ti4 pairs at 2.87 Å (0.3 μB on Nb)", "energy_meV_per_magnetic_atom": 0}, {"order": "spins opposed in none of the Ti2–Ti3 pairs at 2.79 Å and all of the Ti1–Ti2 pairs at 2.87 Å (0.7 μB on only 3/4 of the Ti)", "energy_meV_per_magnetic_atom": 2.2}, {"order": "spins opposed in none of the Ti4–Ti4 pairs at 2.79 Å, none of the Ti2–Ti3 pairs at 2.79 Å, all of the Nb2–Ti3 pairs at 2.81 Å, none of the Ti2–Ti4 pairs at 2.81 Å, all of the Ti1–Ti2 pairs at 2.87 Å and all of the Ti1–Ti4 pairs at 2.87 Å", "energy_meV_per_magnetic_atom": 2.8}, {"order": "the ground state's order (spins opposed in all of the Ti4–Ti4 pairs at 2.79 Å, none of the Ti2–Ti3 pairs at 2.79 Å, none of the Ti2–Ti4 pairs at 2.81 Å, all of the Ti1–Ti2 pairs at 2.87 Å and all of the Ti1–Ti4 pairs at 2.87 Å)", "energy_meV_per_magnetic_atom": 3.3}]}, "ground_state": {"method": "r²SCAN", "program": "dft", "energy_above_hull_meV_per_atom": 53}, "notes_on_the_results": {"notes": ["By their coarse meshes of k-points, the list's energies can be several meV off.", "The magnetic order is undecided, since the lowest states are too close to rank with confidence. One of them has a net moment of 1.6 μB per formula unit, and the values are for another. Spins are parallel out to 2.78 Å, and opposed in all of the Ti4–Ti4 pairs at 2.80 Å and in all of the Ti1–Ti2 pairs at 2.88 Å.", "This is the lowest state found from 55 collinear starts. The list's distances and energies, per Ti, are from rougher runs with fewer k-points, on the structure relaxed from parallel spins. With the two compared states relaxed and with the full k-points, this state lies 0.9 meV per Ti below the state that parallel spins led to. The order that is lowest in the list ends 0.9 meV per Ti above this one. Some spins of a parallel start turned over by themselves, so there is no relaxed parallel state to compare with. One of the rougher runs did end with its spins parallel, at +16.1 on the list's scale. The list leaves out further states, from +3.8 up."]}}